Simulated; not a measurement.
{"formula": "RbCu4Br7", "space_group": "Pmn2_1", "property": "magnetic ground state among collinear orders", "method": {"name": "r²SCAN+rVV10", "program": "dft", "known_error": "On oxides and halides that come out as metals without a U in our tests, it told rightly whether a magnet has a net moment or is an antiferromagnet in 25 of 44, and gave moments to 32 of 38 that have no magnetic order. Its competing phases and elements may have used any of our builds. Put on one zero, their energies agreed within 0.13 meV per atom in nine of ten, but about one magnetic run in fifty ended in another state."}, "notes": ["The moments are spins alone, and a site's is that within a sphere whose radius is about 0.4 of its atom's shortest bond.", "A label such as Cu1 counts that element's sites, in the structure's order.", "r²SCAN binds monovalent Cu in halides too weakly against divalent Cu and the metal, by 0.3 to 0.5 eV for each Cu atom in our tests against measurement. So it makes the real CuCl, CuBr and CuI unstable, and halides with less Cu too stable.", "Without a U, r²SCAN+rVV10 can turn an insulating oxide or halide with moments into a metal.", "r²SCAN+rVV10 can give a metal moments that are too large, or that the real one lacks, and can choose the wrong order."], "caution": "Some of these results are doubtful; see the notes after them.", "values": {"magnetic_order": "ferromagnetic", "kind_of_order_is_decided_in_this_method": true, "net_moment_μB_per_formula_unit": 2.0, "magnetisation_T": 0.072, "site_moments_μB": {"Cu1": 0.32, "Cu2": 0.31, "Br1": 0.11, "Br2": 0.07, "Br3": 0.06, "Br4": 0.08}, "spin_polarisation_at_fermi_level_percent": -96, "whole_band_gap_of_the_insulating_spin_eV": 3.21, "list_of_orders": [{"order": "parallel spins", "energy_meV_per_magnetic_atom": 0}, {"order": "spins opposed in none of the Cu1–Cu2 pairs at 3.67 Å, none at 3.79 Å, none of the Cu2–Cu2 pairs at 3.90 Å and all of the Cu1–Cu1 pairs at 3.93 Å", "energy_meV_per_magnetic_atom": 6.4}, {"order": "spins opposed in none of the Cu1–Cu2 pairs at 3.67 Å, none at 3.79 Å, all of the Cu2–Cu2 pairs at 3.90 Å and none of the Cu1–Cu1 pairs at 3.93 Å", "energy_meV_per_magnetic_atom": 8.5}, {"order": "spins opposed in all of the Cu1–Cu2 pairs at 3.67 Å, none at 3.79 Å, none of the Cu2–Cu2 pairs at 3.90 Å and none of the Cu1–Cu1 pairs at 3.93 Å", "energy_meV_per_magnetic_atom": 15.4}]}, "structure": {"cell": {"a": 15.947, "b": 6.401, "c": 6.305}, "sites": [["Rb", "2a", 0, 0.1849, 0], ["Cu", "4b", 0.1231, 0.6572, 0.3721], ["Cu", "4b", 0.2493, 0.1789, 0.3932], ["Br", "2a", 0, 0.829, 0.495], ["Br", "4b", 0.1167, 0.3076, 0.497], ["Br", "4b", 0.1164, 0.6994, -0.0057], ["Br", "4b", 0.2529, 0.8126, 0.5041]], "relaxed_in": "r²SCAN+rVV10", "starting_structure": "a calculated one from the Alexandria database"}, "ground_state": {"method": "r²SCAN+rVV10", "program": "dft", "energy_above_hull_meV_per_atom": 10}, "notes_on_the_results": {"notes": ["By their coarse meshes of k-points, the list's energies can be several meV off.", "The polarisation is averaged over about 0.1 eV, and is negative since it favours the minority spin.", "This is the lowest state found from 20 collinear starts. The list's distances and energies, per Cu, are from rougher runs with fewer k-points, on the structure relaxed from parallel spins. With the full k-points, and relaxed only where that promised a gain, the best other state lies 6.2 meV per Cu higher. The list leaves out further states, from +12.6 up.", "It is a half-metal, with its gap in the majority spin."]}}